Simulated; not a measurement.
{"formula": "C16H24MgN2O8", "space_group": "P-1", "property": "spin–orbit splittings at the band edges", "method": {"name": "r²SCAN with spin–orbit coupling", "program": "dft", "known_error": "In our tests on 11 semiconductors with no atom heavier than tellurium, r²SCAN's split-off energies were typically 5% under the measured ones (in Carrier and Wei, arXiv:cond-mat/0403409), while its gaps are usually too narrow, and its spin splittings have had only one test against measurement (Sakano et al., arXiv:1205.3005)."}, "notes": ["The bands, and so the gap, were made self-consistent with spin–orbit coupling, with no atom moved.", "The crystal has an inversion, which with time reversal keeps every level twofold, so no band's spins are split.", "Coordinates of k are in the reciprocal axes of the conventional cell.", "The remaining notes are on the crystal's structure and ground state.", "In a crystal of molecules, the gap in r²SCAN+rVV10 was typically 35 to 45% narrower than by G₀W₀ in our tests."], "values": {"r²SCAN_gap_without_the_coupling_eV": 3.78, "r²SCAN_gap_with_the_coupling_eV": 3.78, "valence_top_at": "near k = (0.34, 0.21, 0.21)", "conduction_bottom_at": "near k = (0.23, 0.27, 0.5)", "valence_spin_splitting_meV": 0, "valence_spin_splitting_coefficient_α_eV_Å": 0, "conduction_spin_splitting_meV": 0, "conduction_spin_splitting_coefficient_α_eV_Å": 0}, "structure": {"cell": {"a": 7.46, "b": 7.704, "c": 9.172, "alpha": 83.21, "beta": 74.61, "gamma": 61.66}, "sites": [["N", "2i", 0.1054, 0.1979, 0.5747], ["H", "2i", 0.0465, 0.8517, 0.2732], ["H", "2i", 0.0933, 0.7052, 0.8563], ["H", "2i", 0.0777, 0.4274, 0.6897], ["H", "2i", 0.1616, 0.3916, 0.0915], ["H", "2i", 0.1573, -0.0286, 0.443], ["H", "2i", 0.31, 0.1322, 0.0556], ["H", "2i", 0.2425, 0.2998, 0.9051], ["H", "2i", 0.3214, 0.5632, 0.1515], ["H", "2i", 0.4031, 0.6732, 0.2629], ["H", "2i", 0.3768, 0.4553, 0.5129], ["H", "2i", 0.447, 0.7072, 0.0632], ["H", "2i", 0.4587, -0.0166, 0.2525], ["Mg", "1a", 0, 0, 0], ["C", "2i", 0.1661, 0.3309, 0.5912], ["C", "2i", 0.1884, 0.2706, 0.0236], ["C", "2i", 0.208, 0.079, 0.4535], ["C", "2i", 0.3388, 0.6936, 0.1644], ["C", "2i", 0.3332, 0.347, 0.4915], ["C", "2i", 0.3616, 0.7856, 0.7389], ["C", "2i", 0.376, 0.0851, 0.3474], ["C", "2i", 0.4434, 0.2188, 0.3676], ["O", "2i", -0.0007, 0.2592, 0.0396], ["O", "2i", 0.1436, 0.8685, 0.1795], ["O", "2i", 0.2828, 0.9008, 0.8517], ["O", "2i", 0.29, 0.6802, 0.708]], "relaxed_in": "r²SCAN+rVV10", "starting_structure": "a measured one from the Crystallography Open Database"}, "ground_state": {"method": "r²SCAN+rVV10", "program": "dft", "energy_above_hull_meV_per_atom": 176, "magnetic_order": "none"}, "notes_on_the_results": {"notes": ["Without the coupling, neither edge is a threefold level that lies clear of the other bands, so no split-off energy is given.", "The remaining notes are on the crystal's structure and ground state.", "Its volume ends 9% smaller than in the measured structure from which it began. The calculation leaves out thermal and zero-point expansion."]}, "run_times": {"this_property": ["r²SCAN single point, 2 runs (51 atoms): 8 s (3×3×3 k-mesh) and 14 s (100 k-points) on 16 vCPUs (AMD EPYC).", "r²SCAN single point with band energies, 3 runs (51 atoms, 3×3×3 k-mesh): from 8 s (bands at 15 k-points) to 16 s (bands at 115 k-points) on 16 vCPUs (AMD EPYC), summing to 35 s.", "r²SCAN+SOC single point with band energies (51 atoms, 3×3×3 k-mesh, with a search for the band edges over many further k-points): 30 s on 16 vCPUs (AMD EPYC).", "Together these used 23 vCPU-minutes."]}}